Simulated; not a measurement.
{"formula": "La2SbN", "space_group": "Pnma", "property": "refractive index and optical absorption", "method": {"name": "r²SCAN+rVV10 by independent particles, moved to HSE06's gap, without excitons, local fields, phonons or spin–orbit coupling", "program": "dft", "known_error": "In our tests on 54 crystals with direct gaps over 1.2 eV, it missed the refractive index measured below the gap by 3% on average, while Abbe numbers were about a quarter too high, and absorption near the edge was often only half the measured."}, "notes": ["If p, d or f levels of Sb form a band edge, spin–orbit coupling mixes them, which can brighten a weak or forbidden transition, though not one that parity forbids, and can shrink the spread between polarisations. r²SCAN+rVV10 misplaces the f levels of La, so the transitions from or to them are unreliable."], "caution": "Some of these results are doubtful; see the notes after them.", "structure": {"cell": {"a": 7.602, "b": 4.402, "c": 13.118}, "sites": [["La", "4c", 0.0946, 0.25, 0.2372], ["La", "4c", 0.1808, 0.25, 0.9614], ["Sb", "4c", 0.126, 0.25, 0.6384], ["N", "4c", 0.4468, 0.25, 0.4099]], "relaxed_in": "r²SCAN+rVV10", "starting_structure": "a calculated one from the Alexandria database"}, "values": {"refractive_index_at_long_wavelengths": 3.54, "electronic_permittivity": 12.5, "refractive_index_at_589_nm": 4.02, "refractive_index_at_589_nm_by_polarisation": {"along a": 3.89, "along b": 3.89, "along c": 4.28}, "birefringence_at_long_wavelengths": 0.733, "birefringence_at_589_nm": 0.389, "abbe_number": null, "onset_of_direct_absorption_at_1_per_μm_eV": 0.57, "onset_above_band_gap_eV": 0.01, "onset_of_direct_absorption_at_10_per_μm_eV": 1.85, "direct_absorption_at_589_nm_per_μm": 18, "efficiency_of_an_ideal_solar_cell_0.5_μm_thick_by_direct_absorption_percent": 17.4}, "ground_state": {"method": "r²SCAN+rVV10", "program": "dft", "energy_above_hull_meV_per_atom": 53, "magnetic_order": "none"}, "notes_on_the_results": {"notes": ["Every transition is moved up by 0.14 eV, which makes the least direct gap 0.57 eV, as in HSE06. That is also its band gap.", "The transition across r²SCAN+rVV10's least direct gap, at Γ, is weak: its Kane energy 2|p|²/m is 0.86 eV, as a mean over polarisations (0.00 along a, 2.6 along b and 0.00 along c). The first transition at that point whose mean Kane energy is 1 eV or more lies 0.19 eV higher.", "Some polarisation reaches 1 per μm at 0.57 eV, and at 1.34 eV all of them do, a spread of 0.77 eV. By axis, it is first reached at 1.14 eV along a, 0.57 eV along b and 1.34 eV along c.", "Up to 8 eV, the mean ε₂, smoothed by 0.1 eV, has peaks of 4.6 at 0.8 eV, 11 at 2.4 eV and 11 at 3.5 eV.", "Light of 589 nm lies above the direct gap, so the index there is the real part of a complex one, which we haven't tested and which can change fast with the wavelength. The mean index doesn't rise from 656 nm to 486, where it is 3.82 and 3.43, so it has no Abbe number.", "Sunlight (AM1.5G) offers 64.0 mA/cm² above the band gap of 0.57 eV, of which a film 500 nm thick on a mirror, with no reflection at its front, absorbs 63.1. With only the radiative loss of a perfect absorber with that gap, a film's efficiency would be 17.4%.", "Spin–orbit coupling, which is left out, narrows the least direct gap by 0.07 eV, and may move the onsets by as much.", "The onsets share the error of HSE06's gap. In our tests on 27 semiconductors to which it gave under 1 eV, HSE06 missed the measured gap by 0.2 eV on average.", "The remaining notes are on the crystal's structure and ground state.", "The crystal lies 53 meV per atom above another structure of this formula, one built by analogy with a form of La₂BiN, in space group P4/nmm.", "In r²SCAN+rVV10, a gap as narrow as this crystal's is often half the real one, or less."]}, "run_times": {"this_property": ["HSE06 single point with band energies (16 atoms, 32 k-points, bands at 3 k-points): 36 s on 32 vCPUs (AMD EPYC).", "r²SCAN+rVV10 single point with independent-particle optics (16 atoms, 72 k-points, 259 bands, k·p interpolation between the k-points): 3.9 min on 4 vCPUs (AMD EPYC).", "r²SCAN+rVV10 single point with independent-particle optics (16 atoms, 72 k-points, 1 k-point for the optics, 117 empty bands): 84 s on 4 vCPUs (AMD EPYC).", "Together these used 40 vCPU-minutes."]}}